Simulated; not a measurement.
{"formula": "Zn2P2S7", "space_group": "C2", "property": "piezoelectric response", "method": {"name": "r²SCAN, from the Berry phases and stresses of strained cells, the Born charges and the vibrations at Γ, at 0 K", "program": "dft", "known_error": "In our tests of r²SCAN on three crystals like wurtzite, d₃₃ was 2 to 20% from the measured one, and a soft crystal's coefficients, or those whose electrons' and atoms' parts largely cancel, can be much further off."}, "notes": ["The coefficients are the independent ones of one domain, in Voigt's notation, with x along a and y in the plane of a and b. e is for a held strain, and d for a free crystal. Both change sign in the inverted crystal.", "The remaining notes are on the crystal's structure and ground state.", "The gap in r²SCAN is typically 20 to 30% too narrow, by our tests."], "caution": "Some of these results are doubtful; see the notes after them.", "structure": {"cell": {"a": 10.647, "b": 5.617, "c": 8.294, "beta": 105.78}, "sites": [["Zn", "4c", 0.2048, 0, 0.6484], ["P", "4c", 0.0771, 0.9723, 0.2096], ["S", "2a", 0, 0.204, 0], ["S", "4c", 0.0525, 0.7617, 0.7252], ["S", "4c", 0.1356, 0.2301, 0.3968], ["S", "4c", 0.2201, 0.789, 0.1506]], "relaxed_in": "r²SCAN", "starting_structure": "a calculated one from the Open Quantum Materials Database"}, "values": {"largest_longitudinal_e_C_per_m2": 0.08, "largest_longitudinal_d_pC_per_N": 2.0, "largest_shear_d_pC_per_N": 7.1, "size_of_hydrostatic_d_pC_per_N": 2.5, "largest_longitudinal_g_mV_m_per_N": 29.3, "largest_thickness_coupling_k2_percent": 0.2, "largest_shear_thickness_coupling_k2_percent": 1.1, "largest_clamped_film_e31f_C_per_m2": 0.16, "largest_harvesting_figure_GPa": 0.38, "e_C_per_m2": {"e14": 0.04, "e16": -0.15, "e21": 0.05, "e22": 0.06, "e23": 0.1, "e25": 0.0, "e34": -0.1, "e36": -0.05}, "d_pC_per_N": {"d14": 3.5, "d16": -5.7, "d21": 0.0, "d22": 1.2, "d23": 1.2, "d25": -1.9, "d34": -6.1, "d36": -1.2}, "elastic_constants_GPa": {"C11": 65.1, "C12": 23.2, "C13": 9.5, "C22": 47.9, "C23": 11.1, "C33": 95.1, "C44": 15.7, "C55": 16.4, "C66": 27.4, "C15": -7.0, "C25": 7.5, "C35": 16.6, "C46": 2.8}}, "ground_state": {"method": "r²SCAN", "program": "dft", "energy_above_hull_meV_per_atom": 9, "magnetic_order": "none"}, "notes_on_the_results": {"notes": ["The longitudinal e is largest in size along (x, y, z) = (0.85, 0.52, 0.08), at −0.08 C/m². Of that, +0.38 comes from the electrons with the atoms held, and −0.46 from the atoms' shifts, to which the vibration at 593 cm⁻¹ (61% P and 39% S, by kinetic energy) gives −0.27.", "A plate's most nearly longitudinal thickness vibration has a coupling k² of up to 0.2%, with the plate's normal along (x, y, z) = (0.86, 0.44, 0.25). Along it, the static permittivity with the cell held is 8.3, and the stiffness against stretching is 64 GPa. A shear thickness vibration's k² is up to 1.1%, with the normal along (x, y, z) = (−0.96, 0.00, 0.28). Its motion is along (x, y, z) = (0.00, 1.00, 0.00), with an e of 0.14 C/m² in size and a stiffness at zero field of 25.0 GPa. The static permittivity along that normal is 7.9.", "In a film that its substrate holds in the plane, the transverse coefficient e₃₁,f, which is the charge on its faces for a stretch in the plane, is up to 0.16 C/m² in size, with the film's normal along (x, y, z) = (0.68, 0.68, 0.25). With that normal, e₃₁,f is +0.16 C/m² for a stretch along (x, y, z) = (0.72, −0.69, −0.07), against +0.04 for one across that. Of the +0.16, −0.26 comes from the electrons with the atoms held, and +0.42 from the atoms' shifts, to which the vibration at 593 cm⁻¹ (61% P and 39% S, by kinetic energy) gives +0.27. The harvesting figure e₃₁,f²/ε is up to 0.38 GPa, with the normal along (x, y, z) = (0.70, 0.70, 0.13), where the film's relative permittivity is 7.9.", "In size, the largest longitudinal d is 2.0 pC/N, along (x, y, z) = (−0.83, 0.53, 0.19). The largest voltage coefficient g of a plate with electrodes on its faces, which is d over the free crystal's permittivity, both along its normal, is 29.3 mV m/N, along (x, y, z) = (−0.81, 0.53, 0.26). The largest shear coefficient of any cut is 7.1 pC/N in size, with the field along (x, y, z) = (−0.65, 0.00, 0.76), and the shear in a plane that contains the field. The hydrostatic coefficient, which is the polarisation that an equal pressure on all sides gives, is 2.5 pC/N in size. For a field along the polar axis, in whichever sense gives the larger result, the least of the three principal strain coefficients is −0.5 pC/N. That is no further from zero than its error of 0.8 pC/N, so its sign isn't settled.", "The electrons' and the atoms' parts largely cancel, so e and the figures that follow from it are rough."]}, "run_times": {"this_property": ["r²SCAN DFPT Γ-point phonons, permittivity and Born charges with their ground state (11 atoms, 72 k-points, further k-points of its own for the field's response): 40 s on 16 vCPUs (AMD EPYC).", "r²SCAN single point with Berry-phase polarisation, 9 runs (11 atoms, 75 k-points): 12 to 21 s each on 4 vCPUs (AMD EPYC), summing to 2.4 min.", "Together these used 20 vCPU-minutes."]}}